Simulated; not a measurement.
{"material": "amorphous Al₇₀Si₂₂Sr₈ oxide", "family": "silicate glasses and oxynitrides", "design": {"base": "Al", "second": "Sr", "second_percent": 8, "third": "Si", "third_percent": 22, "fourth": null, "fourth_percent": 0, "nitrogen": 0}, "nominal_atomic_percent": {"Al": 27.24, "O": 61.09, "Si": 8.56, "Sr": 3.11}, "method": "One cell of this glass, which learned potentials quenched from the melt and DFT then relaxed. One cell's values scatter about the glass's. Springs kept the hot anions from pairing. So fast a quench leaves more disorder than a real glass has, and the composition may really crystallise or unmix. VASP then calculated the cells in r²SCAN+rVV10 at one k-point, without spin. A cell counts as relaxed if no force is over 0.15 eV/Å. A learned potential proposes how the ions follow a strain or a field, and directions in which it slides are pinned. That can leave one cell's modulus a fifth too high. The moduli are Voigt's averages, an upper bound. Neighbours are counted within 1.32 times the cation's usual distance to its three nearest anions, and their means are over the cations. The mean bond length averages each kind of bond's median. The formation energy is from the elements' crystals and molecules, whose runs had their own cutoff and k-meshes, with no correction. The electrons' responses are plain r²SCAN's. The spectrum is of independent electrons on a finer mesh, with the empty bands raised by HSE06's shift. Tauc's line is fitted where α is 30,000 to 200,000 per cm, and no gap is given where it ends well below the cells' lowest transitions. The index is at 633 nm, from ε∞ in a finite field, with that spectrum's dispersion.", "check_against_measurements": {"summary": "Against measurements on dense films and bulk glasses of oxides and oxynitrides, this method's mean error, and its root-mean-square error in a change, were: density 1% low and 5% (45 cases); Young's modulus 18% low and 21% (29 cases); index 1% high and 3% (34 cases); dielectric constant κ 3% low and 37% (76 cases); Tauc gap 13% low and 23% (31 cases, and 1 with no value). Over amorphous materials of all sorts, they were 1% high and 2% for 50 bond lengths, and 1% high and 13% for 53 coordination numbers. No formation energy or thermal conductivity was compared.", "properties": {"density": {"bar": "met", "least_change_taken_as_resolved": "12%"}, "Young's modulus": {"bar": "missed, with an error in a change of 21% (23% among films), against a bar of 11% and 64% for predicting no change", "least_change_taken_as_resolved": "26%"}, "refractive index": {"bar": "missed, with an error in a change of 4.1% among films, against a bar of 3.5% and 19% for predicting no change", "least_change_taken_as_resolved": "7%"}, "dielectric constant κ": {"bar": "missed, with an error in a change of 37% (45% among films), against a bar of 15% and 90% for predicting no change", "least_change_taken_as_resolved": "45%"}, "Tauc gap": {"bar": "missed, with an error in a change of 23%, against a bar of 9% and 39% for predicting no change", "least_change_taken_as_resolved": "26%"}, "mean bond length": {"bar": "missed, with an error in a change of 2.7% among films, against a bar of 2% and 22% for predicting no change", "least_change_taken_as_resolved": "4%"}, "mean coordination number": {"bar": "missed, with an error in a change of 13% (15% among films), against a bar of 10% and 69% for predicting no change", "least_change_taken_as_resolved": "17%"}}}, "atoms_in_the_cell": {"Al": 28, "O": 63, "Si": 9, "Sr": 3}, "density_g_per_cm3": 2.915, "mean_coordination": 4.5, "mean_bond_length_angstrom": 1.885, "formation_energy_ev_per_atom": -3.145, "failures": ["It gave no elastic constants. They came out unstable, which this method's noise can cause."], "structure_from_the_learned_potential": {"cubic_cell_side_angstrom": 10.918, "positions_angstrom": {"Al": [[8.809, 5.583, 4.452], [0.346, 2.789, 1.053], [3.72, 1.251, 1.204], [1.009, 8.559, 3.629], [5.584, 2.796, 2.433], [7.018, 9.798, 6.1], [8.544, 0.891, 5.287], [7.385, 8.083, 3.45], [2.462, 10.759, 5.767], [9.069, 6.451, 10.331], [4.143, 6.795, 7.925], [3.636, 9.888, 3.05], [7.322, 7.391, 7.797], [3.459, 6.878, 3.169], [2.873, 4.227, 1.505], [7.643, 9.375, 9.421], [8.634, 1.697, 2.25], [10.811, 4.332, 9.504], [8.371, 4.234, 1.522], [3.083, 2.56, 6.378], [5.879, 4.516, 7.613], [1.073, 10.852, 1.525], [2.494, 9.242, 8.408], [9.956, 8.442, 1.76], [10.9, 5.559, 1.872], [3.611, 5.047, 5.612], [1.751, 7.61, 5.984], [9.466, 8.473, 5.544]], "O": [[10.453, 5.391, 0.147], [5.915, 6.385, 7.578], [5.473, 1.073, 1.389], [3.193, 1.39, 10.532], [2.408, 9.186, 6.628], [2.246, 10.003, 4.155], [3.231, 5.87, 1.81], [3.722, 2.765, 2.091], [8.319, 8.612, 2.113], [4.918, 10.751, 3.788], [1.597, 1.343, 6.179], [0.32, 10.578, 10.876], [9.814, 5.187, 5.865], [7.354, 2.928, 2.2], [4.498, 5.796, 4.256], [5.939, 3.603, 9.117], [9.439, 5.003, 2.853], [7.113, 1.706, 10.5], [0.6, 6.811, 7.008], [7.139, 5.071, 4.45], [2.862, 10.73, 1.686], [6.912, 9.154, 7.74], [0.839, 9.018, 8.93], [1.113, 4.172, 1.988], [1.41, 4.721, 8.687], [4.015, 5.26, 8.732], [9.267, 2.188, 6.204], [7.889, 5.477, 0.377], [0.223, 9.612, 2.417], [0.561, 2.847, 10.29], [5.581, 4.571, 2.229], [0.216, 8.6, 5.19], [3.104, 4.051, 10.728], [9.549, 2.888, 1.288], [0.838, 1.526, 2.105], [4.009, 8.338, 2.503], [8.789, 10.098, 5.825], [10.049, 8.097, 10.891], [9.282, 9.992, 9.243], [6.319, 6.894, 2.737], [3.742, 8.147, 8.884], [6.609, 8.7, 4.891], [5.532, 2.397, 4.129], [3.208, 6.549, 6.468], [4.017, 1.016, 5.876], [9.768, 3.262, 8.459], [8.02, 0.281, 1.532], [7.762, 7.547, 9.525], [0.143, 7.196, 2.448], [2.12, 7.273, 4.233], [6.553, 10.048, 10.579], [5.183, 1.104, 8.745], [9.25, 1.311, 3.796], [8.918, 7.418, 6.954], [3.046, 2.689, 8.289], [4.631, 3.899, 6.493], [9.763, 5.789, 8.719], [6.714, 0.574, 5.585], [2.746, 0.074, 8.396], [8.792, 7.348, 4.358], [7.585, 1.794, 7.999], [2.384, 3.83, 5.355], [7.575, 4.251, 7.13]], "Si": [[6.781, 0.449, 0.559], [3.607, 1.259, 9.033], [2.838, 4.239, 9.182], [6.441, 2.095, 9.103], [5.289, 0.995, 4.799], [8.553, 3.013, 7.43], [10.607, 9.379, 9.975], [5.952, 5.515, 3.486], [10.088, 6.177, 7.149]], "Sr": [[5.44, 6.37, 0.432], [0.345, 2.739, 4.47], [0.243, 1.203, 8.571]]}}, "structure_relaxed_by_dft": {"cubic_cell_side_angstrom": 10.91, "positions_angstrom": {"Al": [[8.805, 5.571, 4.45], [0.356, 2.788, 1.049], [3.717, 1.246, 1.21], [1.012, 8.549, 3.628], [5.586, 2.79, 2.427], [7.0, 9.79, 6.1], [8.542, 0.888, 5.286], [7.368, 8.074, 3.457], [2.46, 10.754, 5.771], [9.065, 6.447, 10.328], [4.14, 6.793, 7.925], [3.635, 9.89, 3.054], [7.322, 7.374, 7.787], [3.468, 6.88, 3.166], [2.886, 4.232, 1.508], [7.62, 9.359, 9.414], [8.64, 1.688, 2.24], [10.799, 4.33, 9.501], [8.369, 4.229, 1.531], [3.078, 2.564, 6.367], [5.865, 4.515, 7.61], [1.069, 10.846, 1.532], [2.484, 9.237, 8.41], [9.945, 8.438, 1.77], [10.901, 5.555, 1.872], [3.607, 5.045, 5.6], [1.755, 7.603, 5.983], [9.459, 8.461, 5.542]], "O": [[10.447, 5.384, 0.148], [5.905, 6.379, 7.574], [5.474, 1.08, 1.385], [3.202, 1.391, 10.528], [2.407, 9.179, 6.628], [2.249, 9.994, 4.161], [3.244, 5.875, 1.803], [3.722, 2.763, 2.09], [8.31, 8.619, 2.133], [4.918, 10.763, 3.775], [1.594, 1.349, 6.173], [0.305, 10.574, 10.88], [9.814, 5.176, 5.861], [7.355, 2.912, 2.197], [4.497, 5.781, 4.241], [5.943, 3.603, 9.113], [9.444, 4.992, 2.855], [7.114, 1.682, 10.47], [0.613, 6.799, 7.011], [7.139, 5.052, 4.428], [2.854, 10.721, 1.692], [6.909, 9.138, 7.735], [0.827, 9.018, 8.924], [1.122, 4.172, 1.978], [1.403, 4.722, 8.679], [4.017, 5.255, 8.727], [9.271, 2.187, 6.2], [7.888, 5.483, 0.397], [0.222, 9.607, 2.427], [0.556, 2.836, 10.274], [5.579, 4.562, 2.203], [0.218, 8.58, 5.19], [3.096, 4.048, 10.722], [9.553, 2.887, 1.291], [0.843, 1.531, 2.113], [4.014, 8.344, 2.507], [8.776, 10.084, 5.814], [10.034, 8.089, 10.892], [9.257, 9.984, 9.242], [6.311, 6.887, 2.73], [3.735, 8.144, 8.886], [6.587, 8.682, 4.898], [5.521, 2.417, 4.131], [3.215, 6.545, 6.463], [4.011, 1.019, 5.873], [9.75, 3.27, 8.458], [8.034, 0.276, 1.508], [7.756, 7.532, 9.516], [0.146, 7.191, 2.449], [2.125, 7.26, 4.232], [6.525, 10.02, 10.577], [5.171, 1.103, 8.717], [9.242, 1.307, 3.792], [8.918, 7.408, 6.95], [3.041, 2.694, 8.282], [4.618, 3.895, 6.49], [9.757, 5.787, 8.718], [6.711, 0.576, 5.576], [2.726, 0.079, 8.386], [8.773, 7.334, 4.361], [7.575, 1.795, 7.971], [2.38, 3.831, 5.334], [7.562, 4.259, 7.119]], "Si": [[6.776, 0.438, 0.554], [3.596, 1.261, 9.022], [2.833, 4.235, 9.173], [6.433, 2.087, 9.082], [5.288, 1.01, 4.798], [8.545, 3.02, 7.417], [10.585, 9.375, 9.973], [5.949, 5.5, 3.467], [10.09, 6.168, 7.148]], "Sr": [[5.445, 6.376, 0.414], [0.343, 2.744, 4.458], [0.22, 1.198, 8.545]]}}, "run_times": ["melt and quench on the learned potential PET-MAD-S 1.6 (with VASP's single points, to correct its pressure), 6 runs (102 to 103 atoms): 4,556 to 8,077 s each on 4 vCPUs (AMD EPYC).", "r²SCAN+rVV10 relaxation in VASP, 6 runs (102 to 103 atoms): 168 to 432 s each on 16 vCPUs (AMD EPYC, Intel Xeon).", "r²SCAN response to a field in VASP, 4 runs (102 to 103 atoms): 568 to 1,043 s each on 16 vCPUs (AMD EPYC, Intel Xeon).", "r²SCAN+rVV10 force constants in VASP, 4 runs (102 to 103 atoms): 429 to 568 s each on 16 vCPUs (AMD EPYC, Intel Xeon).", "r²SCAN+rVV10 elastic constants in VASP, 5 runs (102 to 103 atoms): 813 to 1,144 s each on 16 vCPUs (AMD EPYC, Intel Xeon).", "HSE06 levels in VASP, 4 runs (102 to 103 atoms): 90 to 200 s each on 16 vCPUs (AMD EPYC, Intel Xeon).", "r²SCAN optical spectrum in VASP, 4 runs (102 to 103 atoms): 273 to 689 s each on 16 vCPUs (AMD EPYC, Intel Xeon).", "r²SCAN+rVV10 elastic constants in VASP, with no result: 760 s on 16 vCPUs (Intel Xeon)."]}